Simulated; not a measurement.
{"formula": "MgV2O4", "space_group": "I4_1/a", "property": "core-level binding energy in X-ray photoemission", "of": {"line": "O 1s"}, "method": {"name": "HSE06 without the valence electrons' spin–orbit coupling, with a core electron taken out of one atom in a supercell of 56 atoms, and the valence electrons relaxed (ΔSCF)", "program": "dft", "known_error": "In our tests without moments, this calculation in HSE06 missed 25 measured lines of B to Ti by 0.45 eV on average, mostly on the low side."}, "notes": ["The spins were started in the crystal's antiferromagnetic order, but without its U.", "Counted from the valence band's top, an energy tells as much of that top as of the atom's charge, and a spectrum that is counted from the Fermi level would lie higher.", "The energies are the calculation's own, with no measured line to set their scale. In the supercell, the DFT code's search for a lower state of the electrons was off. Satellites, vibrations and surfaces are left out.", "The remaining notes are on the crystal's structure and ground state.", "In our tests on oxides, the gap in r²SCAN with a U missed measured ones by 0.5 eV on average, and was about as often too wide as too narrow.", "r²SCAN+U can choose the wrong magnetic order, or give one to a crystal that really has none.", "With a U, an order of the d orbitals can distort a crystal far more than it really does."], "values": {"binding_energy_from_the_valence_band_top_eV": 528.28, "counted_from": "the valence band's top"}, "structure": {"origin_choice": 2, "cell": {"a": 5.991, "c": 8.342}, "sites": [["Mg", "4a", 0, 0.25, 0.125], ["V", "8d", 0, 0, 0.5], ["O", "16f", 0.0083, 0.0189, 0.7396]], "relaxed_in": "r²SCAN+U (U = 1 eV on V)", "starting_structure": "a measured one from the Crystallography Open Database"}, "ground_state": {"method": "r²SCAN+U", "program": "dft", "energy_above_hull_meV_per_atom": 0, "magnetic_order": "antiferromagnetic"}, "notes_on_the_results": {"notes": ["The same calculation in plain r²SCAN gives 530.19 eV. Part of that difference is the core's own, and alike in all of the element's crystals.", "The hole leaves the supercell charged. The DFT code adds 0.47 eV for its periodic images, with the electrons' permittivity of 5.1 to 5.7 that it gives in PBEsol+U.", "The remaining notes are on the crystal's structure and ground state.", "The crystal's relaxation began in space group Fd-3m with 14 atoms in the primitive cell, and didn't keep that symmetry."]}, "run_times": {"this_property": ["HSE06 single point (28 atoms, 32 k-points, spin-polarised): 7.1 min on 16 vCPUs (Intel Xeon).", "PBEsol+U DFPT permittivity and Born charges with their ground state (28 atoms, 64 k-points, 64-point k-mesh for the field's response in a reduced basis, spin-polarised): 6.0 min on 16 vCPUs (AMD EPYC).", "pydefect, image-charge correction: 2 s on 4 vCPUs (AMD EPYC).", "HSE06 ΔSCF core-level binding energy from a ground state and a core-hole run (56 atoms, 16 k-points, spin-polarised): 2.1 h on 32 vCPUs (AMD EPYC).", "r²SCAN+U single point (28 atoms, 32 k-points, spin-polarised): 14 s on 4 vCPUs (AMD EPYC).", "r²SCAN single point (28 atoms, 32 k-points, spin-polarised): 44 s on 4 vCPUs (AMD EPYC).", "r²SCAN ΔSCF core-level binding energy from a ground state and a core-hole run (56 atoms, 16 k-points, spin-polarised): 2.6 min on 16 vCPUs (AMD EPYC).", "Together these used 70 vCPU-hours."]}}